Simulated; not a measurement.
{"material": "amorphous SiO₂/largely crystalline HfO₂ with an oxide layer of 75% Be and 25% Ti", "family": "dipole layers between amorphous silica and largely crystalline hafnia", "design": {"dopant": "Ti", "codopant": "Be", "share": 75}, "added_cations_1e14_per_cm2": {"Be": 5.44, "Ti": 1.81}, "method": "Learned potentials made this structure. NEP89 quenched the two films, and PET-MAD relaxed them, and then, with every mass set to 25 u, melted the middle of the stack at 5000 K, held it at 3200 K for 4.5 ps, cooled it to 1400 K in 9 ps and then to 100 K, and relaxed it. r²SCAN at 500 eV (PAW, Γ point, dipole correction) then relaxed it for up to 12 steps, towards 0.12 eV/Å. Atoms tagged 0 stayed where the potentials put them, and those tagged 2 moved as one body. The undoped stacks' and crystalline oxides' values were calculated beforehand in the DFT code, with the same PAW files. A threshold shift is the vacuum step of a blank, which is the same stack with a layer of HfO₂, less this stack's.", "check_against_measurements": "This method missed its check: for six elements, differences between mean shifts were 0.32 V off, where 0.25 was allowed and predicting no change gives 0.44. That supports a large change's direction, and not its size. The other quantities are unchecked. No measured shift was compared for Be. Measured with Ti alone, in other stacks: about +0.25 V for 1 nm of its oxide (Maeng et al., Applied Physics Letters 96, 082905, 2010).", "limits": "There is no silicon channel, gate metal or fixed charge, and the layer was put at the interface by hand. The potentials have no explicit long-range electrostatics. PET-MAD's energies favour large dipoles more than r²SCAN's do, so it probably exaggerates differences between layers. The slab's free faces can set its gap. The melt's height is fixed by an assumed volume for each oxide, which the added thickness mostly repeats.", "note": "This is one small glass. Its step scatters from glass to glass by 0.6 to 1.2 V, depending on the layer, so only the mean of many is a prediction. A state's shares are as the DFT code divides it among the atoms, and another division would give other shares.", "zero_of_the_shifts": "The blank only adds HfO₂ to HfO₂, which should shift nothing, yet its vacuum step lies 0.26 ± 0.05 V from that of the stack with no layer, for an unknown cause. So the zero of these shifts is unsure by about that much, and those from the blank were mostly more negative than the measured ones.", "threshold_shift_of_all_cells_V": {"mean": 0.125, "standard_error": 0.074, "cells": 128, "mean_from_the_stack_with_no_layer": 0.389}, "r2SCAN": {"vacuum_step_hafnia_less_silica_eV": -2.194, "slab_gap_eV": 3.12, "highest_filled_state_shares": {"O": 0.94, "Si": 0.03, "Hf": 0.0, "Be": 0.02, "Ti": 0.0}, "lowest_empty_state_shares": {"O": 0.19, "Si": 0.0, "Hf": 0.05, "Be": 0.0, "Ti": 0.76}, "threshold_shift_V": 1.278, "largest_force_left_eV_per_angstrom": 0.105, "dopants": {"Be": {"effective_coordination_number": 2.91, "oxygen_bond_angstrom": 1.532, "share_of_its_oxygens_on_Si": 0.6, "share_of_its_oxygens_on_Hf": 0.47}, "Ti": {"effective_coordination_number": 4.11, "oxygen_bond_angstrom": 1.853, "share_of_its_oxygens_on_Si": 0.3, "share_of_its_oxygens_on_Hf": 0.7}}, "Si_O_Si_bridges": 41, "oxygens_on_one_Si": 14, "O_O_bonds": 0}, "structure_from_the_learned_potentials": {"cell_angstrom": [10.5, 10.5, 29.0], "elements": "O O O O O O O O O O Si O O Si O Si O Si Si Si O O Si O Si Si O O O O O O O O O Si Si Si Si O O O O Si Si Si Si O O O O O O Si O Si Si Si O Si Si O O O Si O O O O O O O O O Hf O O Hf O O O O Hf Hf O Hf Hf O O O O O O O Hf Hf Hf O O O Hf O O O O Hf O O O O O Hf Hf O O O O Hf O O O Hf Hf O O Hf Hf O O O Hf O Hf O O Hf Hf O Hf O Hf O O O O O Be Be O Be O Ti Ti Be O Be O O O O O Be", "tags": "111111010110011001101100110001111110100000001100101011010100010101000000212212122222111121121111122112211112221212222211212122112222211111212211111111111111111111", "positions_angstrom": [[1.802, 6.053, 12.178], [1.463, 9.438, 13.159], [9.52, 10.071, 11.254], [1.371, 0.393, 10.274], [9.86, 5.251, 11.559], [10.193, 7.227, 13.303], [4.453, 9.65, 7.248], [9.549, 0.274, 13.712], [8.537, 1.467, 6.8], [8.243, 7.214, 10.908], [3.395, 5.79, 12.344], [7.376, 3.233, 5.486], [0.946, 4.693, 7.488], [4.89, 3.462, 13.389], [5.524, 0.387, 11.151], [6.876, 3.673, 9.41], [5.668, 2.308, 7.012], [4.3, 0.853, 12.128], [1.67, 1.929, 10.715], [7.638, 4.477, 6.528], [7.581, 4.666, 10.455], [6.995, 2.101, 9.804], [7.037, 1.801, 6.272], [3.736, 7.984, 9.307], [0.3, 5.832, 12.738], [10.422, 10.28, 9.962], [4.227, 7.091, 6.9], [0.634, 2.072, 7.08], [2.06, 8.692, 7.382], [7.595, 9.276, 12.608], [3.59, 4.216, 12.774], [4.109, 5.969, 10.901], [7.914, 1.538, 12.221], [0.606, 2.334, 11.9], [1.364, 5.242, 18.015], [10.15, 5.696, 7.512], [7.134, 7.806, 11.973], [1.544, 3.213, 7.818], [5.978, 0.838, 9.659], [6.539, 0.26, 5.895], [0.088, 8.867, 9.214], [5.784, 6.479, 8.877], [7.687, 3.846, 8.025], [4.573, 2.698, 8.137], [2.809, 9.703, 14.038], [4.874, 7.112, 10.077], [0.469, 8.68, 7.632], [9.09, 5.178, 6.387], [5.8, 8.009, 11.05], [5.279, 3.87, 9.052], [3.914, 9.975, 12.9], [10.352, 9.984, 6.856], [3.149, 1.72, 11.365], [8.506, 0.096, 12.398], [9.738, 0.863, 8.987], [3.842, 4.065, 16.123], [5.798, 6.813, 7.27], [8.797, 5.763, 10.457], [4.536, 1.378, 9.093], [9.944, 0.983, 7.386], [3.575, 8.362, 7.718], [6.944, 6.852, 13.205], [6.461, 5.6, 6.441], [4.975, 3.9, 14.983], [6.073, 9.755, 7.111], [4.664, 1.848, 13.37], [9.519, 5.755, 9.005], [6.605, 8.215, 6.959], [3.15, 3.108, 7.477], [6.627, 10.364, 8.527], [1.504, 2.949, 9.405], [10.481, 7.232, 7.115], [4.688, 1.29, 21.696], [1.448, 2.69, 14.739], [1.186, 8.011, 23.086], [1.183, 9.265, 21.503], [6.628, 2.033, 16.32], [6.434, 5.427, 21.985], [9.959, 5.181, 19.93], [1.188, 6.54, 21.698], [6.434, 4.052, 23.456], [8.182, 9.267, 21.503], [9.935, 5.428, 21.986], [4.687, 2.76, 23.087], [7.448, 7.58, 18.236], [9.772, 1.273, 17.976], [6.492, 0.936, 17.945], [5.472, 7.089, 15.6], [8.185, 6.543, 21.696], [4.644, 10.344, 17.775], [3.339, 2.524, 16.487], [1.189, 4.014, 21.506], [3.03, 8.413, 15.059], [8.282, 10.31, 17.722], [1.156, 9.232, 19.301], [10.283, 2.364, 13.681], [4.591, 3.946, 19.453], [2.937, 1.612, 23.513], [2.935, 4.053, 23.464], [10.306, 2.939, 18.975], [8.391, 3.989, 19.4], [9.931, 1.613, 23.513], [2.937, 6.864, 23.514], [6.425, 10.044, 19.737], [1.218, 0.488, 17.922], [2.85, 6.615, 18.306], [7.928, 2.093, 18.866], [6.435, 9.304, 23.461], [8.186, 1.295, 21.687], [4.686, 6.542, 21.694], [1.937, 8.241, 17.535], [9.933, 0.177, 21.986], [4.584, 9.061, 19.372], [6.434, 6.861, 23.512], [9.935, 6.863, 23.512], [4.692, 9.266, 21.501], [4.683, 4.015, 21.505], [2.935, 0.178, 21.986], [2.788, 7.958, 19.799], [3.028, 10.491, 19.826], [1.184, 1.29, 21.703], [3.121, 1.267, 18.196], [4.687, 8.011, 23.085], [8.517, 3.268, 13.934], [2.936, 9.304, 23.454], [8.185, 2.761, 23.082], [7.852, 3.49, 15.868], [2.646, 2.901, 19.225], [8.185, 4.019, 21.5], [6.44, 1.61, 23.51], [8.185, 8.012, 23.087], [9.934, 4.055, 23.457], [6.438, 0.175, 21.985], [3.036, 5.28, 19.899], [9.942, 0.036, 19.814], [6.396, 6.264, 17.264], [8.394, 8.973, 19.288], [7.804, 4.621, 17.636], [1.185, 2.763, 23.09], [6.27, 3.738, 12.684], [2.936, 5.425, 21.99], [9.93, 9.304, 23.458], [9.502, 2.35, 16.272], [6.39, 4.895, 19.782], [4.784, 7.322, 18.299], [0.375, 8.858, 15.538], [7.498, 2.889, 12.789], [1.542, 4.258, 14.775], [10.124, 8.041, 19.23], [2.529, 1.814, 15.31], [2.625, 4.961, 15.592], [1.106, 4.204, 19.409], [10.413, 8.951, 13.883], [1.776, 8.54, 16.068], [2.64, 0.369, 15.112], [6.516, 6.421, 14.551], [5.072, 2.153, 18.822], [7.233, 5.446, 15.504], [4.066, 6.72, 13.426], [4.495, 4.815, 17.471], [0.366, 4.651, 13.872], [4.196, 7.362, 14.756]]}, "structure_after_r2SCAN": {"cell_angstrom": [10.5, 10.5, 29.0], "elements": "O O O O O O O O O O Si O O Si O Si O Si Si Si O O Si O Si Si O O O O O O O O O Si Si Si Si O O O O Si Si Si Si O O O O O O Si O Si Si Si O Si Si O O O Si O O O O O O O O O Hf O O Hf O O O O Hf Hf O Hf Hf O O O O O O O Hf Hf Hf O O O Hf O O O O Hf O O O O O Hf Hf O O O O Hf O O O Hf Hf O O Hf Hf O O O Hf O Hf O O Hf Hf O Hf O Hf O O O O O Be Be O Be O Ti Ti Be O Be O O O O O Be", "tags": "111111010110011001101100110001111110100000001100101011010100010101000000212212122222111121121111122112211112221212222211212122112222211111212211111111111111111111", "positions_angstrom": [[1.841, 5.974, 12.24], [1.502, 9.288, 13.164], [9.598, 10.022, 11.264], [1.406, 0.379, 10.218], [9.891, 5.218, 11.562], [10.228, 7.116, 13.375], [4.453, 9.65, 7.248], [9.613, 0.174, 13.722], [8.537, 1.467, 6.8], [8.27, 7.192, 10.911], [3.441, 5.709, 12.332], [7.376, 3.233, 5.486], [0.946, 4.693, 7.488], [4.946, 3.363, 13.346], [5.54, 0.346, 11.138], [6.876, 3.673, 9.41], [5.668, 2.308, 7.012], [4.306, 0.786, 12.107], [1.696, 1.904, 10.687], [7.638, 4.477, 6.528], [7.596, 4.656, 10.458], [6.988, 2.103, 9.82], [7.037, 1.801, 6.272], [3.736, 7.984, 9.307], [0.333, 5.736, 12.769], [10.444, 10.279, 9.946], [4.227, 7.091, 6.9], [0.634, 2.072, 7.08], [2.06, 8.692, 7.382], [7.619, 9.232, 12.588], [3.651, 4.132, 12.745], [4.084, 5.93, 10.867], [8.022, 1.47, 12.199], [0.631, 2.275, 11.88], [1.504, 5.035, 17.993], [10.15, 5.696, 7.512], [7.154, 7.756, 11.975], [1.544, 3.213, 7.818], [5.978, 0.838, 9.659], [6.539, 0.26, 5.895], [0.088, 8.867, 9.214], [5.784, 6.479, 8.877], [7.687, 3.846, 8.025], [4.573, 2.698, 8.137], [2.863, 9.569, 14.014], [4.863, 7.089, 10.074], [0.469, 8.68, 7.632], [9.09, 5.178, 6.387], [5.797, 7.944, 11.083], [5.279, 3.87, 9.052], [3.931, 9.89, 12.856], [10.352, 9.984, 6.856], [3.164, 1.674, 11.359], [8.576, 0.017, 12.4], [9.738, 0.863, 8.987], [3.938, 3.901, 16.083], [5.798, 6.813, 7.27], [8.819, 5.738, 10.462], [4.536, 1.378, 9.093], [9.944, 0.983, 7.386], [3.575, 8.362, 7.718], [7.016, 6.806, 13.221], [6.461, 5.6, 6.441], [5.078, 3.777, 14.946], [6.073, 9.755, 7.111], [4.673, 1.756, 13.367], [9.519, 5.755, 9.005], [6.605, 8.215, 6.959], [3.15, 3.108, 7.477], [6.627, 10.364, 8.527], [1.504, 2.949, 9.405], [10.481, 7.232, 7.115], [4.838, 1.036, 21.658], [1.531, 2.54, 14.687], [1.336, 7.757, 23.048], [1.333, 9.011, 21.464], [6.728, 1.864, 16.302], [6.584, 5.173, 21.947], [10.104, 4.948, 19.896], [1.338, 6.286, 21.66], [6.584, 3.798, 23.418], [8.332, 9.013, 21.465], [10.085, 5.174, 21.947], [4.837, 2.506, 23.049], [7.578, 7.403, 18.202], [9.908, 1.077, 17.913], [6.631, 0.735, 17.892], [5.548, 6.929, 15.604], [8.335, 6.288, 21.657], [4.794, 10.127, 17.73], [3.442, 2.357, 16.44], [1.338, 3.76, 21.468], [3.12, 8.277, 15.025], [8.42, 10.115, 17.668], [1.296, 9.025, 19.255], [10.33, 2.281, 13.659], [4.726, 3.724, 19.41], [3.087, 1.358, 23.475], [3.085, 3.799, 23.426], [10.44, 2.73, 18.914], [8.53, 3.77, 19.361], [10.08, 1.359, 23.475], [3.087, 6.609, 23.475], [6.569, 9.842, 19.713], [1.354, 0.289, 17.887], [2.992, 6.406, 18.277], [8.068, 1.881, 18.836], [6.585, 9.049, 23.423], [8.336, 1.041, 21.649], [4.835, 6.288, 21.656], [2.089, 8.041, 17.501], [10.083, -0.077, 21.948], [4.728, 8.857, 19.334], [6.584, 6.607, 23.474], [10.085, 6.609, 23.473], [4.841, 9.012, 21.462], [4.832, 3.761, 21.466], [3.085, -0.077, 21.947], [2.922, 7.738, 19.768], [3.177, 10.272, 19.775], [1.334, 1.036, 21.664], [3.264, 1.054, 18.128], [4.837, 7.757, 23.047], [8.556, 3.175, 13.921], [3.086, 9.05, 23.416], [8.335, 2.507, 23.044], [7.942, 3.337, 15.846], [2.789, 2.675, 19.18], [8.335, 3.765, 21.462], [6.59, 1.356, 23.472], [8.334, 7.758, 23.048], [10.084, 3.801, 23.419], [6.588, -0.079, 21.947], [3.176, 5.059, 19.865], [10.082, -0.174, 19.771], [6.52, 6.084, 17.242], [8.536, 8.784, 19.243], [7.904, 4.436, 17.62], [1.335, 2.509, 23.052], [6.313, 3.617, 12.615], [3.086, 5.171, 21.952], [10.08, 9.05, 23.42], [9.595, 2.191, 16.238], [6.528, 4.667, 19.765], [4.926, 7.105, 18.303], [0.478, 8.743, 15.572], [7.568, 2.814, 12.744], [1.616, 4.108, 14.747], [10.261, 7.844, 19.174], [2.614, 1.669, 15.263], [2.713, 4.796, 15.57], [1.251, 3.978, 19.37], [10.458, 8.844, 13.928], [1.892, 8.397, 16.05], [2.702, 0.211, 15.119], [6.608, 6.303, 14.546], [5.2, 1.935, 18.781], [7.345, 5.309, 15.476], [4.165, 6.608, 13.404], [4.604, 4.617, 17.441], [0.41, 4.528, 13.881], [4.297, 7.238, 14.735]]}, "run_times": ["melt and quench of 2 cells with the learned potential PET-MAD, 64 runs (162 atoms): 3,351 to 7,059 s each on 4 vCPUs (AMD EPYC).", "r²SCAN relaxation, 128 runs (162 atoms): 124 to 1,234 s each on 16 vCPUs (AMD EPYC, Intel Xeon).", "HSE06 single point, 4 runs (162 atoms): 381 to 1,154 s each on 16 vCPUs (AMD EPYC, Intel Xeon)."]}